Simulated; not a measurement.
{"material": "I4/mcm W₅Si₃(101) on Fd-3m HfW₂(111)", "family": "joints between two conductors", "design": {"substrate": "HfW2", "film": "W5Si3", "fit": 1}, "method": "One abrupt interface between two stoichiometric slabs in vacuum, at 0 K, with the film strained to the substrate. Indices are on the axes of each space group's standard setting. Each crystal was relaxed beforehand in r²SCAN+rVV10 in VASP. The learned potential PET-MAD ranked its faces and endings, and with D3 chose the arrangement, and but for magnetic metals and some other magnets set the film's thinning and inner displacements and each slab's far face, which DFT holds as they are. r²SCAN+rVV10 in our DFT code (PAW, 480 eV, dipole correction) relaxed up to 6 Å on each side of the interface, and the same atoms of each slab alone, for up to three pairs of endings. The values are those of the pair with the highest work of separation less the cost of its two cuts, which is the potential's less what the bare slabs gain in DFT.", "check_against_measurements": {"summary": "The works were compared with published values for 30 pairs. The 6 pairs of solid elements, whose values rest on estimated surface energies, were 0.27 J/m² off (root mean square), but the 24 of a metal on a carbide, nitride or boride, mostly measured as liquid drops and then raised by 28% (the median by which the solid metals' calculated surface energies exceed their liquids' measured surface tensions), were 1.3 J/m² too high on average, and their differences hardly beat predicting none (1.15 against 1.26 J/m²). The work functions of 41 faces, nearly all of elements, were 0.31 eV off, and 0.11 eV too low on average. Works between other compounds, and the distance, are unchecked. About a fifth of the library was added after this comparison: most of its magnets, ordered alloys and semimetals, every crystal of over 24 atoms, and those with Pr, Nd or a noble gas.", "properties": {"work of separation": {"bar": "missed, with an error in a change of 1.18 J/m², against a bar of 0.45 and 1.44 for predicting no change", "least_change_taken_as_resolved": "1.45 J/m²"}, "contact potential": {"bar": "missed, with an error in a change of 0.41 eV, against a bar of 0.30 and 0.82 for predicting no change", "least_change_taken_as_resolved": "0.45 eV"}}}, "warnings": ["Nothing tests how far the two crystals would react in time, or whether this interface could be grown. Other faces, endings or oxygen contents can give very different values."], "caution": "Some of these results are doubtful; see the notes after them.", "substrate": {"formula": "HfW2", "space_group": "Fd-3m", "lattice_lengths_A": [7.558, 7.558, 7.558], "face": "(111)", "cells_in_the_ending": 1, "outer_planes_before_relaxing": "W₃, Hf at 1.6 Å, W at 2.2 Å, Hf at 2.7 Å", "on_the_relaxed_bare_face": "each element's outermost atom lies at a depth of 0.0 Å for W and 1.5 Å for Hf", "bare_work_function_eV": 5.14}, "film": {"formula": "W5Si3", "space_group": "I4/mcm", "lattice_lengths_A": [9.595, 9.595, 4.925], "face": "(101)", "cells_in_the_ending": 1, "outer_planes_before_relaxing": "W, W at 0.7 Å, WSi at 1.2 Å, W₂Si at 1.5 Å", "on_the_relaxed_bare_face": "each element's outermost atom lies at a depth of 0.0 Å for W and 0.5 Å for Si", "note": "The lattice lengths are the unstrained crystal's, and the bare levels the strained film's.", "bare_work_function_eV": 4.4}, "fit": "2 cells of W₅Si₃(101) on 4 of HfW₂(111), with [010] along [1-21], in 98.9 Å² and 168 atoms; the film is strained by −0.9% and −3.5% in the plane and +2.2% along its normal", "values": {"work_of_separation_J_per_m2": 5.9, "shortest_distance_across_A": 2.52, "contact_potential_eV": -0.74}, "standard_errors": {}, "definitions": {"work_of_separation_J_per_m2": "The energy to part the interface into two relaxed slabs, with the film still strained.", "shortest_distance_across_A": "The shortest distance between an atom of the substrate and one of the film.", "contact_potential_eV": "The film's work function less the substrate's, on the bare faces that join."}, "search": ["the learned potential PET-MAD, with D3's dispersion, relaxed 126 placings of 9 pairs of endings, and has a work of separation of 5.93 J/m² for this one", "HfW₂ ends, before relaxing and in one cell of its face, in W₃, Hf at 1.6 Å, W at 2.2 Å, Hf at 2.7 Å", "W₅Si₃ ends, before relaxing and in one cell of its face, in W, W at 0.7 Å, WSi at 1.2 Å, W₂Si at 1.5 Å"], "other_endings": ["in the same DFT with W₅Si₃ ending in W, WSi at 0.5 Å, W₂Si at 0.8 Å, Si at 1.1 Å, which ranks 0.31 J/m² behind: contact potential −0.31 eV and work of separation 5.28 J/m², with a bare work function of 4.82 eV for W₅Si₃ and Si–W nearest across (its joined cell's furthest atom, of W, moved 0.68 Å)", "in the same DFT with HfW₂ ending in Hf, W at 0.5 Å, Hf at 1.1 Å, W₃ at 2.7 Å and W₅Si₃ ending in W, WSi at 0.5 Å, W₂Si at 0.8 Å, Si at 1.1 Å, which ranks 0.46 J/m² behind: contact potential +1.08 eV and work of separation 5.11 J/m², with a bare work function of 3.74 eV for HfW₂, a bare work function of 4.82 eV for W₅Si₃ and Si–W nearest across (its joined cell's furthest atom, of W, moved 1.89 Å; less sure, for a rearranged joined cell)"], "bonding": "shortest distance across 2.52 Å (W–W, the film's atom first); contacts within 1.17 times their covalent radii and 0.7 Å of both atoms' shortest: W–W 33.4 per nm² at 2.52–3.24 Å, Si–W 11.1 per nm² at 2.53–3.10 Å, W–Hf 3.0 per nm² at 2.83–3.09 Å", "structure": {"cell_A": [[0.0, 9.257, 0.0], [-10.689, 0.0, 0.0], [0.0, 0.0, 38.4]], "symbols": "Hf W Hf W W W Hf W Hf W W W Hf W Hf W W W Hf W Hf W W W Hf W Hf W W W Hf W Hf W W W Hf W Hf W W W Hf W Hf W W W Hf W Hf W W W Hf W Hf W W W Hf W Hf W W W Hf W Hf W W W Si W W Si W Si W W Si W W Si W Si W W Si W W Si W Si W W Si W W Si W Si W W Si W W Si W Si W W Si W W Si W Si W W Si W W Si W Si W W Si W W Si W Si W W Si W W Si W Si W W Si W W Si W Si W W Si W W Si W Si W W Si W W Si W Si W W", "substrate_atoms": 72, "positions_from_the_learned_potential_A": [[-2.67, 1.55, 6.53], [-5.33, 0.0, 6.94], [-5.33, 3.09, 7.45], [-1.33, 0.77, 9.06], [-4.0, 0.77, 9.06], [-2.67, 3.08, 9.06], [-5.34, 3.09, 10.7], [-2.67, 1.54, 11.24], [-5.34, 0.0, 11.79], [-4.01, 2.3, 13.42], [-6.68, 2.31, 13.42], [-2.68, 9.25, 13.45], [-5.36, 9.25, 15.12], [-5.36, 3.05, 15.59], [-2.69, 1.53, 16.15], [-6.75, 3.87, 17.74], [-3.98, 3.7, 17.69], [-5.4, 1.49, 17.85], [-5.34, 6.18, 6.53], [-8.01, 4.63, 6.94], [-8.0, 7.72, 7.45], [-4.0, 5.4, 9.06], [-6.68, 5.4, 9.06], [-5.34, 7.71, 9.06], [-8.01, 7.71, 10.7], [-5.34, 6.17, 11.24], [-8.02, 4.63, 11.79], [-6.68, 6.94, 13.42], [-9.36, 6.94, 13.43], [-5.34, 4.63, 13.41], [-8.03, 4.63, 15.07], [-8.02, 7.75, 15.59], [-5.33, 6.16, 16.1], [-9.42, 8.56, 17.82], [-6.65, 8.43, 17.94], [-8.05, 6.22, 17.68], [-8.01, 1.55, 6.53], [-10.68, 0.0, 6.94], [-10.68, 3.09, 7.45], [-6.68, 0.77, 9.06], [-9.35, 0.77, 9.06], [-8.01, 3.08, 9.06], [-10.69, 3.09, 10.7], [-8.01, 1.54, 11.24], [0.0, 0.0, 11.79], [-9.36, 2.32, 13.42], [-1.34, 2.31, 13.42], [-8.02, 9.25, 13.44], [-0.0, 0.01, 15.08], [-10.67, 3.12, 15.59], [-8.02, 1.55, 16.13], [-1.36, 3.81, 17.78], [-9.38, 3.95, 17.87], [-10.68, 1.58, 17.72], [-10.68, 6.18, 6.53], [-2.66, 4.63, 6.94], [-2.66, 7.72, 7.45], [-9.35, 5.4, 9.06], [-1.33, 5.4, 9.06], [-10.68, 7.71, 9.06], [-2.67, 7.71, 10.7], [-10.69, 6.17, 11.24], [-2.67, 4.63, 11.79], [-1.34, 6.95, 13.46], [-4.0, 6.94, 13.45], [-0.0, 4.64, 13.43], [-2.65, 4.64, 15.09], [-2.68, 7.7, 15.66], [-0.04, 6.21, 16.23], [-4.05, 8.48, 17.82], [-1.34, 8.58, 17.88], [-2.47, 6.15, 18.03], [-10.32, 2.05, 31.87], [-5.56, 4.33, 31.39], [-8.5, 3.7, 31.47], [-3.15, 3.56, 31.63], [-0.64, 4.23, 31.12], [-1.12, 6.66, 31.22], [-1.85, 1.6, 30.64], [-3.24, 5.72, 30.14], [-3.98, 0.58, 29.65], [-4.49, 2.95, 29.36], [-7.41, 3.58, 29.27], [-2.1, 3.66, 29.24], [-10.3, 2.93, 29.09], [-5.4, 5.19, 28.89], [-0.84, 5.71, 28.49], [-2.13, 1.56, 27.82], [-2.9, 6.7, 27.4], [-3.39, 4.32, 27.15], [-6.29, 3.64, 27.03], [-0.94, 3.64, 27.03], [-9.19, 4.32, 26.93], [-4.32, 2.08, 26.66], [-10.42, 1.57, 26.26], [-1.04, 5.71, 25.58], [-1.8, 0.57, 25.18], [-2.27, 2.96, 24.93], [-5.17, 3.64, 24.8], [-10.52, 3.64, 24.8], [-2.72, 7.59, 24.67], [-3.18, 5.2, 24.41], [-3.99, 1.09, 24.09], [-10.66, 1.56, 23.32], [-0.71, 6.69, 22.93], [-1.2, 4.28, 22.69], [-3.93, 3.57, 22.59], [-9.45, 3.59, 22.55], [-1.62, 8.94, 22.42], [-1.93, 2.09, 21.79], [-2.8, 6.23, 21.56], [-4.1, 1.1, 21.17], [-5.03, 5.23, 21.2], [-0.01, 2.95, 20.33], [-2.96, 3.89, 20.16], [-8.28, 3.61, 20.27], [-5.75, 3.09, 20.19], [-0.84, 5.22, 19.82], [-2.39, 1.49, 19.16], [-4.88, 5.85, 18.86], [-4.98, 6.68, 31.87], [-0.21, 8.95, 31.39], [-3.16, 8.33, 31.47], [-8.5, 8.19, 31.63], [-5.98, 8.85, 31.12], [-6.47, 2.03, 31.22], [-7.2, 6.23, 30.64], [-8.58, 1.09, 30.14], [-9.33, 5.21, 29.65], [-9.83, 7.58, 29.36], [-2.06, 8.21, 29.27], [-7.44, 8.29, 29.24], [-4.95, 7.56, 29.09], [-0.05, 0.56, 28.89], [-6.18, 1.08, 28.49], [-7.47, 6.19, 27.82], [-8.25, 2.07, 27.4], [-8.73, 8.95, 27.15], [-0.94, 8.27, 27.03], [-6.29, 8.27, 27.03], [-3.84, 8.95, 26.93], [-9.66, 6.71, 26.66], [-5.08, 6.2, 26.26], [-6.39, 1.08, 25.58], [-7.14, 5.19, 25.18], [-7.61, 7.58, 24.93], [-10.52, 8.27, 24.8], [-5.17, 8.27, 24.8], [-8.09, 2.95, 24.7], [-8.56, 0.57, 24.41], [-9.32, 5.71, 24.03], [-5.23, 6.22, 23.44], [-6.01, 2.1, 22.9], [-6.5, 8.99, 22.75], [-9.44, 8.34, 22.5], [-4.0, 8.28, 22.63], [-7.02, 4.29, 22.53], [-7.47, 6.73, 22.37], [-8.25, 1.54, 21.77], [-9.51, 5.67, 21.2], [-10.28, 0.55, 20.21], [-5.35, 7.68, 20.67], [-8.22, 8.16, 20.25], [-2.91, 8.28, 20.07], [-0.48, 7.57, 20.25], [-6.32, 0.61, 20.18], [-7.18, 5.72, 19.99], [-8.19, 1.56, 18.96]], "relaxed_positions_A": [[-2.67, 1.55, 6.53], [-5.33, 0.0, 6.94], [-5.33, 3.09, 7.45], [-1.33, 0.77, 9.06], [-4.0, 0.77, 9.06], [-2.67, 3.08, 9.06], [-5.34, 3.09, 10.7], [-2.67, 1.54, 11.24], [-5.34, 0.0, 11.79], [-4.01, 2.3, 13.42], [-6.68, 2.31, 13.41], [-2.67, 9.25, 13.44], [-5.36, 9.25, 15.11], [-5.36, 3.05, 15.6], [-2.68, 1.51, 16.16], [-6.76, 3.86, 17.76], [-3.97, 3.7, 17.73], [-5.41, 1.5, 17.82], [-5.34, 6.18, 6.53], [-8.01, 4.63, 6.94], [-8.0, 7.72, 7.45], [-4.0, 5.4, 9.06], [-6.68, 5.4, 9.06], [-5.34, 7.71, 9.06], [-8.01, 7.71, 10.7], [-5.34, 6.17, 11.24], [-8.02, 4.63, 11.79], [-6.68, 6.94, 13.42], [-9.36, 6.94, 13.43], [-5.34, 4.62, 13.42], [-8.03, 4.63, 15.06], [-8.02, 7.74, 15.61], [-5.34, 6.16, 16.09], [-9.42, 8.54, 17.82], [-6.68, 8.44, 17.91], [-8.09, 6.2, 17.73], [-8.01, 1.55, 6.53], [-10.68, 0.0, 6.94], [-10.68, 3.09, 7.45], [-6.68, 0.77, 9.06], [-9.35, 0.77, 9.06], [-8.01, 3.08, 9.06], [-10.69, 3.09, 10.7], [-8.01, 1.54, 11.24], [0.0, 0.0, 11.79], [-9.36, 2.32, 13.41], [-1.34, 2.31, 13.42], [-8.01, 9.25, 13.43], [-0.0, -0.0, 15.07], [-10.68, 3.11, 15.59], [-8.02, 1.55, 16.09], [-1.37, 3.81, 17.78], [-9.43, 3.94, 17.85], [-10.69, 1.55, 17.72], [-10.68, 6.18, 6.53], [-2.66, 4.63, 6.94], [-2.66, 7.72, 7.45], [-9.35, 5.4, 9.06], [-1.33, 5.4, 9.06], [-10.68, 7.71, 9.06], [-2.67, 7.71, 10.7], [-10.69, 6.17, 11.24], [-2.67, 4.63, 11.79], [-1.34, 6.95, 13.44], [-4.01, 6.94, 13.43], [-0.0, 4.64, 13.43], [-2.66, 4.63, 15.07], [-2.69, 7.71, 15.65], [-0.03, 6.2, 16.19], [-4.06, 8.49, 17.84], [-1.33, 8.52, 17.88], [-2.5, 6.14, 17.89], [-10.3, 2.09, 31.91], [-5.53, 4.36, 31.43], [-8.47, 3.73, 31.51], [-3.12, 3.6, 31.67], [-0.61, 4.26, 31.16], [-1.09, 6.69, 31.26], [-1.83, 1.63, 30.68], [-3.21, 5.75, 30.18], [-3.96, 0.62, 29.69], [-4.46, 2.99, 29.4], [-7.38, 3.61, 29.31], [-2.07, 3.69, 29.28], [-10.27, 2.97, 29.13], [-5.37, 5.22, 28.93], [-0.81, 5.74, 28.53], [-2.1, 1.59, 27.86], [-2.87, 6.73, 27.44], [-3.36, 4.36, 27.19], [-6.26, 3.67, 27.07], [-0.92, 3.68, 27.07], [-9.16, 4.36, 26.97], [-4.29, 2.12, 26.7], [-10.39, 1.6, 26.3], [-1.01, 5.74, 25.62], [-1.77, 0.6, 25.22], [-2.24, 2.99, 24.97], [-5.14, 3.67, 24.84], [-10.49, 3.67, 24.84], [-2.7, 7.62, 24.71], [-3.15, 5.23, 24.43], [-3.97, 1.12, 24.13], [-10.66, 1.6, 23.35], [-0.67, 6.74, 22.95], [-1.17, 4.3, 22.73], [-3.91, 3.58, 22.62], [-9.42, 3.62, 22.55], [-1.61, 9.01, 22.46], [-1.92, 2.14, 21.82], [-2.82, 6.29, 21.69], [-4.11, 1.16, 21.21], [-4.99, 5.24, 21.2], [-0.03, 3.02, 20.32], [-2.96, 3.88, 20.17], [-8.29, 3.65, 20.24], [-5.75, 3.1, 20.23], [-0.89, 5.3, 19.79], [-2.29, 1.45, 19.23], [-4.87, 5.85, 18.87], [-4.95, 6.71, 31.91], [-0.18, 8.99, 31.43], [-3.13, 8.36, 31.51], [-8.47, 8.23, 31.67], [-5.95, 8.89, 31.16], [-6.44, 2.06, 31.26], [-7.17, 6.26, 30.68], [-8.55, 1.12, 30.18], [-9.3, 5.24, 29.69], [-9.8, 7.61, 29.4], [-2.03, 8.24, 29.31], [-7.41, 8.32, 29.28], [-4.92, 7.59, 29.13], [-0.02, 0.6, 28.93], [-6.15, 1.11, 28.53], [-7.45, 6.22, 27.86], [-8.22, 2.1, 27.44], [-8.7, 8.98, 27.19], [-0.91, 8.3, 27.07], [-6.26, 8.31, 27.07], [-3.82, 8.98, 26.97], [-9.64, 6.74, 26.7], [-5.05, 6.23, 26.3], [-6.36, 1.11, 25.62], [-7.12, 5.23, 25.22], [-7.59, 7.62, 24.97], [-10.49, 8.3, 24.84], [-5.15, 8.3, 24.84], [-8.07, 2.97, 24.73], [-8.54, 0.6, 24.43], [-9.31, 5.73, 24.07], [-5.22, 6.23, 23.48], [-6.01, 2.14, 22.92], [-6.5, 9.02, 22.8], [-9.43, 8.36, 22.51], [-3.99, 8.33, 22.64], [-7.01, 4.33, 22.55], [-7.46, 6.77, 22.39], [-8.25, 1.55, 21.76], [-9.53, 5.69, 21.2], [-10.26, 0.59, 20.24], [-5.35, 7.7, 20.7], [-8.21, 8.18, 20.26], [-2.93, 8.29, 20.1], [-0.52, 7.62, 20.3], [-6.3, 0.61, 20.16], [-7.15, 5.75, 20.02], [-8.19, 1.57, 18.95]], "largest_force_eV_per_A": 0.074}, "notes_on_the_results": {"warnings": ["The joined cell has rearranged, moving an atom of W in W₅Si₃ by 1.9 Å, and another search could end elsewhere.", "The crystals have begun to react or mix, and the values include that. These atoms have lost at least half of their shortest bonds to their own crystal, and are bonded to the other: 1 W of W₅Si₃ (from Si to W)."]}, "run_times": ["structure search with the learned potential PET-MAD and D3 (168 atoms): 691 s on 16 vCPUs (AMD EPYC).", "r²SCAN+rVV10 relaxation of a slab in our DFT code, 8 runs (72 to 168 atoms): 60 to 2,150 s each on 16 vCPUs (AMD EPYC, Intel Xeon).", "r²SCAN+rVV10 single point of a slab in our DFT code, 3 runs (168 atoms): 258 to 540 s each on 60 vCPUs (AMD EPYC, Intel Xeon).", "r²SCAN+rVV10 single point of a slab in our DFT code, 4 runs (72 to 96 atoms): 52 to 166 s each on 16 vCPUs (AMD EPYC, Intel Xeon)."]}